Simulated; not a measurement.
{"formula": "YCuGa", "space_group": "C2/m", "property": "relaxed structure and formation energy", "method": {"name": "r²SCAN", "program": "dft", "known_error": "On alloys and other crystals with few anions or none in our tests, it missed measured formation enthalpies by 0.05 eV per atom and volumes by 1.5% on average. Its competing phases and elements may have used any of our builds. Put on one zero, their energies agreed within 0.13 meV per atom in nine of ten, but about one magnetic run in fifty ended in another state."}, "notes": ["A learned potential took the relaxation's first steps, and DFT finished it. No distortion of lower symmetry was looked for, except any that an order of spins or orbitals brings, so the crystal may be unstable against one.", "The hull is built from a list of measured and predicted phases of these elements, in the same method. Most of those were relaxed by a learned potential and then loosely by DFT, which in a few left the potential's cell as it was.", "In our tests the cohesive energies of 22 transition metals missed by 0.4 eV per atom on average, and a compound carries its elements' errors in proportion.", "The states at the Fermi level are averaged over about 0.1 eV.", "The formation energy is relative to hcp Y (ferromagnetic in r²SCAN, unlike the real metal; the moments lower that metal by about 40 meV per Y atom), fcc Cu and α-Ga."], "structure": {"cell": {"a": 10.102, "b": 4.3, "c": 7.032, "beta": 132.27}, "sites": [["Y", "4i", 0.0373, 0, 0.2948], ["Cu", "4i", 0.3329, 0, 0.2849], ["Ga", "4i", 0.334, 0, 0.8855]], "relaxed_in": "r²SCAN", "before_relaxation": {"source": "a guess, made by putting other elements into another crystal's structure, and relaxing or resizing it with learned potentials", "space_group": "C2/m", "cell": {"a": 10.008, "b": 4.337, "c": 7.044, "beta": 132.23}, "sites": [["Y", "4i", 0.0387, 0, 0.2946], ["Cu", "4i", 0.3351, 0, 0.2811], ["Ga", "4i", 0.3325, 0, 0.8841]]}}, "values": {"formation_energy_eV_per_atom": -0.557, "energy_above_hull_meV_per_atom": 23, "cohesive_energy_eV_per_atom": 4.18, "band_gap_eV": 0.0, "states_at_fermi_level_per_eV_per_atom": 0.46, "unenhanced_sommerfeld_coefficient_mJ_per_K2_per_mol_of_atoms": 1.09, "density_g_per_cm3": 6.53, "volume_Å3_per_atom": 18.84, "magnetic_order": "none", "dimensions_of_bonding": 3, "is_polar": false, "nearest_neighbours_Å": {"Cu–Ga": 2.49, "Y–Cu": 2.95}, "neighbours": {"Y": "6 Cu at 2.95 to 3.18 Å, 6 Ga at 3.03 to 3.18 Å and 2 Y at 3.44 and 3.68 Å", "Cu": "3 Ga (2 at 2.49 and 1 at 2.82 Å), 1 Cu at 2.61 Å and 6 Y at 2.95 to 3.18 Å", "Ga": "3 Cu (2 at 2.49 and 1 at 2.82 Å), 1 Ga at 2.56 Å and 6 Y at 3.03 to 3.18 Å"}, "lowest_mixture_of_other_formulas": [{"formula": "Y3Cu2Ga3", "space_group": "Cmcm", "share_of_atoms": 0.615, "formation_energy_eV_per_atom": -0.609, "structure_is_from": "Alexandria"}, {"formula": "Y3Cu2Ga4", "space_group": "C2/m", "share_of_atoms": 0.231, "formation_energy_eV_per_atom": -0.644, "structure_is_from": "Alexandria"}, {"formula": "YCu5", "space_group": "P6/mmm", "share_of_atoms": 0.154, "formation_energy_eV_per_atom": -0.194, "structure_is_from": "the Materials Project"}], "energy_above_that_mixture_meV_per_atom": -4}, "notes_on_the_results": {"notes": ["The crystal lies 23 meV per atom above another structure of this formula, one from Alexandria in space group Pnma. That structure has a formation energy of −0.580 eV per atom and 18.8 Å³ per atom, and is listed with 12 atoms in its primitive cell. On its own mesh of k-points, that structure's gap is zero in r²SCAN.", "The relaxed crystal is itself among the listed phases, one built by analogy with a form of DyCuGa.", "No lower state came from starting with parallel or opposed spins."]}, "run_times": {"relaxation_and_ground_state": ["The learned potential PET-MAD, first guess at the structure, which DFT may not use (6 atoms): 14 s on 4 vCPUs (AMD EPYC).", "r²SCAN single point, 9 runs (6 atoms): from 9 s (288 k-points, spin-polarised, light settings) to 28 s (864 k-points) on 4 vCPUs, summing to 2.5 min.", "r²SCAN single point, 4 runs (12 atoms, spin-polarised, light settings): from 7 s (144 k-points) to 17 s (160 k-points) on 16 vCPUs, summing to 42 s.", "r²SCAN relaxation, 2 runs (6 atoms): 7 s (864 k-points, 3 steps) and 12 s (360 k-points, 6 steps) on 16 vCPUs (AMD EPYC).", "r²SCAN single point with band energies (6 atoms, 384 k-points, bands at 554 k-points): 13 s on 16 vCPUs (Intel Xeon).", "Together these used 30 vCPU-minutes."]}}